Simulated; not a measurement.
{"formula": "ZrTiCo2Sb2", "space_group": "Pm", "property": "spin–orbit splittings at the band edges", "method": {"name": "r²SCAN with spin–orbit coupling", "program": "dft", "known_error": "In our tests on 11 semiconductors with no atom heavier than tellurium, r²SCAN's split-off energies were typically 5% under the measured ones (in Carrier and Wei, arXiv:cond-mat/0403409), while its gaps are usually too narrow, and its spin splittings have had only one test against measurement (Sakano et al., arXiv:1205.3005)."}, "notes": ["The bands, and so the gap, were made self-consistent with spin–orbit coupling, with no atom moved.", "Coordinates of k are in the reciprocal axes of the conventional cell.", "The remaining notes are on the crystal's structure and ground state.", "r²SCAN puts the magnetic metals Cr, Fe and Co too low in energy beside many of their compounds, so one that has been made can seem unstable, most of all where that element is among its competing phases."], "caution": "The crystal's structure or ground state is in some doubt; see the notes after the results.", "structure": {"cell": {"a": 8.437, "b": 4.217, "c": 12.649, "beta": 109.44}, "sites": [["Zr", "1a", 0, 0, 0], ["Zr", "1a", 0.2504, 0, 0.5011], ["Zr", "1a", 0.501, 0, 0.0018], ["Zr", "1b", 0.3755, 0.5, 0.2513], ["Ti", "1a", 0.7531, 0, 0.5036], ["Ti", "1b", 0.1244, 0.5, 0.75], ["Ti", "1b", 0.6268, 0.5, 0.7515], ["Ti", "1b", 0.8774, 0.5, 0.2538], ["Co", "1a", 0.06, 0, 0.6284], ["Co", "1a", 0.3136, 0, 0.1259], ["Co", "1a", 0.569, 0, 0.628], ["Co", "1a", 0.8143, 0, 0.1306], ["Co", "1b", 0.1811, 0.5, 0.3751], ["Co", "1b", 0.4369, 0.5, 0.8709], ["Co", "1b", 0.695, 0.5, 0.3806], ["Co", "1b", 0.9343, 0.5, 0.8706], ["Sb", "1a", 0.12, 0, 0.2513], ["Sb", "1a", 0.3756, 0, 0.75], ["Sb", "1a", 0.6344, 0, 0.2569], ["Sb", "1a", 0.8742, 0, 0.7485], ["Sb", "1b", 0.2483, 0.5, 0.9961], ["Sb", "1b", 0.5089, 0.5, 0.505], ["Sb", "1b", 0.7507, 0.5, 0.0016], ["Sb", "1b", 0.9969, 0.5, 0.5039]], "relaxed_in": "r²SCAN", "starting_structure": "a calculated one from the Open Quantum Materials Database"}, "values": {"r²SCAN_gap_without_the_coupling_eV": 1.17, "r²SCAN_gap_with_the_coupling_eV": 1.17, "valence_top_at": "zone-boundary point k = (0, 0.5, 0)", "conduction_bottom_at": "Γ", "valence_spin_splitting_meV": 0, "valence_spin_splitting_coefficient_α_eV_Å": 0.06, "conduction_spin_splitting_meV": 0, "conduction_spin_splitting_coefficient_α_eV_Å": 0.11}, "ground_state": {"method": "r²SCAN", "program": "dft", "energy_above_hull_meV_per_atom": 14, "magnetic_order": "none"}, "notes_on_the_results": {"notes": ["Without the coupling, neither edge is a threefold level that lies clear of the other bands, so no split-off energy is given.", "Spins at the valence edge: the band's two branches lie within 1 meV of each other. Near the zone-boundary point k = (0, 0.5, 0) they part by 2αk, with a linear coefficient α of 0.06 eV Å roughly along [1 0 0], under 0.05 along [0 1 0], and next to nothing at right angles to both. The spins circle round the point at right angles to k, in Rashba's pattern. Their component along any one axis makes up at most 78% of their squared length, with each direction of k weighted by its splitting squared. Rashba's pattern makes up 88% of the spins' squared length, with the same weights.", "Spins at the conduction edge: the band's two branches lie within 1 meV of each other. Near Γ they part by 2αk, with a linear coefficient α of 0.11 eV Å across [1 0 2] and next to nothing along it. The spins turn the opposite way to k as k goes round the point, in Dresselhaus's pattern. Their component along any one axis makes up at most 50% of their squared length, with each direction of k weighted by its splitting squared. Rashba's pattern makes up 0% of the spins' squared length, with the same weights.", "The remaining notes are on the crystal's structure and ground state.", "Without spin–orbit coupling, a narrow gap in r²SCAN of a compound of Sb, Te, Hg or Tl can be too wide as well as too narrow."]}, "run_times": {"this_property": ["r²SCAN+SOC single point with band energies (24 atoms, 24 k-points, with a search for the band edges over many further k-points): 4.1 min on 16 vCPUs (AMD EPYC)."]}}